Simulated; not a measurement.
{"formula": "TlTmS2", "space_group": "R-3m", "property": "large polarons", "method": {"name": "r²SCAN+rVV10, by Fröhlich's model and Feynman's solution of it, from the band masses, the Born charges and the vibrations at Γ, with the response to a field in r²SCAN", "program": "our DFT code", "known_error": "In our tests on six simple semiconductors and halides, the electrons' coupling lay within 20% of the value that follows from measurements in five (listed by Devreese, arXiv:cond-mat/0004497) and was half of it in CuCl (whose measured phonon we took from memory), and holes, edges of d or f bands and compounds of Pb, Bi or Po weren't tested; none of those tests used our PAW files with 4f in the core."}, "notes": ["Spin–orbit coupling is left out. Where an edge is made of the levels of Tl, other than s levels, it can change that carrier's mass severalfold, and the other values change with the mass.", "With 4f held in the core, the band edges are those of the other electrons, and the real crystal may have a 4f level between them.", "Masses are in electron masses, at the polar phonons' energy from each band edge, and α is the Fröhlich coupling. The model leaves out short-range forces, which can trap a carrier whatever its α.", "Here k is in the reciprocal vectors of the cell that is given.", "The remaining notes are on the crystal's structure and ground state.", "Tm is calculated as trivalent, with its 4f electrons held in the core, so their moment and levels are left out. Its PAW file is pslibrary's, regenerated with an added f projector that was set by agreement with VASP.", "Tm's empty 4f level may really lie below the conduction band, and narrow the gap.", "The gap in r²SCAN+rVV10 is typically 20 to 30% too narrow, by our tests.", "With spin–orbit coupling a gap in r²SCAN+rVV10 is usually too narrow, so it needn't be nearer the real one than the gap without.", "The ground state's values with spin–orbit coupling are our DFT code's without it, plus the changes that VASP finds in r²SCAN, since our DFT code can't add it with our PAW files that hold 4f electrons in the core."], "caution": "The crystal's structure or ground state is in some doubt; see the notes after the results.", "values": {"electron_frohlich_coupling": 2.27, "electron_polaron_binding_meV": 66, "electron_polaron_mass_m_e": 1.5, "hole_frohlich_coupling": 1.45, "hole_polaron_binding_meV": 42, "hole_polaron_mass_m_e": 0.46, "mean_longitudinal_polar_phonon_meV": 28}, "structure": {"cell": {"a": 3.925, "c": 22.396}, "sites": [["Tl", "3a", 0, 0, 0], ["Tm", "3b", 0, 0, 0.5], ["S", "6c", 0, 0, 0.2323]], "relaxed_in": "r²SCAN+rVV10", "starting_structure": "a calculated one from the Materials Project"}, "ground_state": {"method": "r²SCAN+rVV10", "program": "our DFT code", "energy_above_hull_meV_per_atom": 0, "magnetic_order_without_4f_moments": "none"}, "notes_on_the_results": {"notes": ["ε∞ is 6.69 and ε₀ is 22.0, and 1/ε∞ − 1/ε₀, as a mean over directions, is 0.104. The longitudinal polar modes that screen most lie between 11 and 36 meV. One mean stands for them only roughly.", "Electrons, at the zone-boundary point k = (0, 0.5, 1): the conductivity mass is 0.92, and α uses ⟨√m⟩² = 0.94. Summed over the polar modes, α is 2.27, and with a mean phonon of 28 meV the length √(ħ/2mω) is 12.0 Å. The polaron is bound by 66.2 meV, and its mass is 1.5.", "Holes, at the zone-boundary point k = (0, 0, 1.5): the conductivity mass is 0.34, and α uses ⟨√m⟩² = 0.38. Summed over the polar modes, α is 1.45, and with a mean phonon of 28 meV the length √(ħ/2mω) is 18.7 Å. The polaron is bound by 41.9 meV, and its mass is 0.46. With the band's anisotropy, the coupling is taken to add to the polaron's mass as α = 1.71 would in a round band. By direction and band, the masses run from about 0.17 to 0.64 or more, so one mass stands for them only roughly.", "The remaining notes are on the crystal's structure and ground state.", "The ground state's band edges weren't searched for again with spin–orbit coupling, so its gap with that may be too wide."]}, "run_times": {"this_property": ["Our DFT code, r²SCAN+rVV10 finite-difference Γ-point phonons with their ground state (4 atoms, 196 k-points): 48 s on 16 vCPUs (AMD EPYC).", "Our DFT code, r²SCAN DFPT permittivity and Born charges with their ground state (4 atoms, 196 k-points, 256-point k-mesh for the field's response in a reduced basis, 2,160-point k-mesh for the sum of the electric susceptibility): 3.2 min on 4 vCPUs (AMD EPYC).", "Our DFT code, r²SCAN+rVV10 single point with band energies, 2 runs (4 atoms, 100 k-points): 7 s (bands at 56 k-points) and 8 s (bands at 98 k-points) on 4 vCPUs (AMD EPYC).", "Together these used 27 vCPU-minutes."]}}